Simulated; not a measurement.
{"material": "amorphous Zn₄₈Al₃₈Sn₁₄ oxide", "family": "amorphous oxide semiconductors", "design": {"base": "Zn", "second": "Sn", "second_percent": 14, "third": "Al", "third_percent": 38, "fourth": null, "fourth_percent": 0}, "nominal_atomic_percent": {"Al": 16.31, "O": 57.08, "Sn": 6.01, "Zn": 20.6}, "method": "One cell of this glass, which learned potentials quenched from the melt and DFT then relaxed. One cell's values scatter about the glass's. Springs kept the hot anions from pairing. So fast a quench leaves more disorder than a real glass has, and the composition may really crystallise or unmix. VASP then calculated the cells in r²SCAN+rVV10 at one k-point, without spin. A cell counts as relaxed if no force is over 0.15 eV/Å. A learned potential proposes how the ions follow a strain or a field, and directions in which it slides are pinned. That can leave one cell's modulus a fifth too high. The moduli are Voigt's averages, an upper bound. Neighbours are counted within 1.32 times the cation's usual distance to its three nearest anions, and their means are over the cations. The mean bond length averages each kind of bond's median. The formation energy is from the elements' crystals and molecules, whose runs had their own cutoff and k-meshes, with no correction. The electrons' responses are plain r²SCAN's. The spectrum is of independent electrons on a finer mesh, with the empty bands raised by HSE06's shift. Tauc's line is fitted where α is 30,000 to 200,000 per cm, and no gap is given where it ends well below the cells' lowest transitions. The index is at 633 nm, from ε∞ in a finite field, with that spectrum's dispersion.", "check_against_measurements": {"summary": "Against measurements on dense films and bulk glasses of oxides and oxynitrides, this method's mean error, and its root-mean-square error in a change, were: density 1% low and 5% (45 cases); Young's modulus 18% low and 21% (29 cases); index 1% high and 3% (34 cases); dielectric constant κ 3% low and 37% (76 cases); Tauc gap 13% low and 23% (31 cases, and 1 with no value). Over amorphous materials of all sorts, they were 1% high and 2% for 50 bond lengths, and 1% high and 13% for 53 coordination numbers. No formation energy or thermal conductivity was compared.", "properties": {"density": {"bar": "met", "least_change_taken_as_resolved": "12%"}, "Young's modulus": {"bar": "missed, with an error in a change of 21% (23% among films), against a bar of 11% and 64% for predicting no change", "least_change_taken_as_resolved": "26%"}, "refractive index": {"bar": "missed, with an error in a change of 4.1% among films, against a bar of 3.5% and 19% for predicting no change", "least_change_taken_as_resolved": "7%"}, "dielectric constant κ": {"bar": "missed, with an error in a change of 37% (45% among films), against a bar of 15% and 90% for predicting no change", "least_change_taken_as_resolved": "57%"}, "mean bond length": {"bar": "missed, with an error in a change of 2.7% among films, against a bar of 2% and 22% for predicting no change", "least_change_taken_as_resolved": "4%"}, "mean coordination number": {"bar": "missed, with an error in a change of 13% (15% among films), against a bar of 10% and 69% for predicting no change", "least_change_taken_as_resolved": "17%"}}}, "atoms_in_the_cell": {"Al": 16, "O": 56, "Sn": 6, "Zn": 20}, "density_g_per_cm3": 4.803, "youngs_modulus_gpa": 115.971, "mean_coordination": 4.429, "mean_bond_length_angstrom": 1.926, "formation_energy_ev_per_atom": -2.268, "static_dielectric_constant": 10.776, "refractive_index": 1.873, "bulk_modulus_gpa": 108.797, "shear_modulus_gpa": 43.851, "electronic_dielectric_constant": 3.398, "hse06_gap_between_levels_at_gamma_ev": 3.336, "failures": [], "structure_from_the_learned_potential": {"cubic_cell_side_angstrom": 10.503, "positions_angstrom": {"Al": [[1.416, 9.193, 8.982], [0.718, 0.179, 1.062], [2.531, 8.073, 4.383], [4.906, 8.096, 2.579], [5.661, 0.158, 0.447], [2.675, 2.777, 6.573], [6.649, 4.923, 5.27], [1.475, 4.765, 0.771], [6.139, 9.624, 8.443], [9.562, 4.049, 1.483], [0.245, 8.358, 6.377], [6.756, 5.375, 2.243], [5.936, 6.886, 6.897], [3.804, 5.59, 5.853], [3.032, 2.187, 0.795], [2.838, 6.368, 8.883]], "O": [[5.318, 4.232, 1.881], [6.862, 6.477, 0.621], [7.27, 6.642, 5.716], [2.904, 3.809, 0.174], [9.745, 1.543, 5.683], [5.029, 1.921, 4.421], [6.658, 3.606, 9.24], [6.582, 1.392, 1.597], [2.45, 4.767, 2.491], [9.438, 1.705, 8.522], [8.655, 8.41, 2.854], [1.202, 9.204, 0.235], [4.356, 1.332, 0.03], [4.453, 5.82, 9.428], [0.097, 3.841, 0.1], [3.041, 3.912, 5.312], [4.43, 7.324, 6.182], [3.153, 2.058, 2.56], [6.659, 9.678, 4.86], [1.818, 6.227, 10.349], [1.554, 1.467, 0.272], [5.044, 5.035, 4.466], [7.01, 1.556, 6.602], [8.044, 4.013, 6.174], [0.141, 4.341, 4.883], [1.824, 8.871, 5.772], [1.201, 3.116, 7.518], [4.065, 2.523, 7.641], [7.901, 1.301, 3.944], [1.814, 0.275, 8.309], [3.954, 7.279, 1.343], [6.781, 0.552, 9.555], [3.855, 8.9, 3.707], [9.585, 9.216, 5.347], [7.581, 4.586, 3.74], [7.89, 4.288, 1.13], [5.559, 5.119, 6.84], [9.703, 2.801, 2.695], [9.53, 0.543, 0.704], [6.384, 7.812, 8.26], [0.04, 6.628, 6.13], [4.781, 10.257, 7.427], [0.874, 0.03, 2.795], [2.714, 5.448, 7.389], [1.245, 7.693, 3.108], [2.686, 8.08, 8.54], [2.306, 1.308, 5.68], [0.026, 5.448, 1.969], [8.469, 8.774, 10.12], [5.136, 9.292, 9.94], [8.791, 5.931, 8.483], [5.691, 9.642, 2.003], [6.196, 6.967, 3.009], [2.563, 6.355, 4.776], [7.905, 9.726, 7.642], [10.452, 8.8, 8.067]], "Sn": [[4.014, 3.617, 3.511], [8.219, 0.164, 5.814], [1.044, 5.661, 3.681], [9.008, 3.125, 4.564], [6.048, 0.517, 3.458], [8.715, 0.096, 9.41]], "Zn": [[10.286, 9.088, 3.453], [2.045, 7.732, 1.169], [8.569, 1.316, 2.104], [3.63, 0.842, 8.752], [8.891, 5.779, 6.595], [8.626, 7.806, 8.492], [0.6, 2.51, 9.328], [3.492, 8.876, 6.903], [4.929, 4.131, 8.434], [2.075, 0.984, 3.875], [5.411, 7.422, 10.124], [7.427, 7.924, 4.23], [0.692, 1.141, 6.893], [5.141, 1.39, 6.353], [4.062, 5.346, 0.84], [8.036, 7.914, 1.213], [6.348, 3.006, 0.556], [7.792, 2.764, 7.855], [0.945, 4.947, 6.73], [7.687, 5.228, 9.811]]}}, "structure_relaxed_by_dft": {"cubic_cell_side_angstrom": 10.499, "positions_angstrom": {"Al": [[1.417, 9.186, 8.983], [0.727, 0.181, 1.07], [2.524, 8.074, 4.372], [4.902, 8.102, 2.572], [5.664, 0.162, 0.446], [2.673, 2.781, 6.572], [6.64, 4.921, 5.263], [1.46, 4.761, 0.772], [6.144, 9.614, 8.444], [9.552, 4.047, 1.486], [0.245, 8.359, 6.371], [6.75, 5.365, 2.237], [5.934, 6.885, 6.899], [3.803, 5.594, 5.853], [3.039, 2.192, 0.798], [2.829, 6.362, 8.887]], "O": [[5.311, 4.227, 1.882], [6.851, 6.463, 0.612], [7.261, 6.638, 5.712], [2.897, 3.814, 0.177], [9.741, 1.538, 5.681], [5.034, 1.936, 4.418], [6.658, 3.606, 9.23], [6.585, 1.39, 1.595], [2.439, 4.76, 2.494], [9.452, 1.69, 8.506], [8.63, 8.449, 2.849], [1.205, 9.205, 0.236], [4.369, 1.349, 0.031], [4.443, 5.819, 9.429], [0.09, 3.826, 0.105], [3.036, 3.915, 5.308], [4.43, 7.33, 6.182], [3.157, 2.054, 2.561], [6.644, 9.685, 4.857], [1.8, 6.226, 10.345], [1.564, 1.466, 0.279], [5.039, 5.039, 4.463], [7.011, 1.556, 6.601], [8.031, 4.01, 6.164], [0.134, 4.331, 4.887], [1.822, 8.871, 5.765], [1.202, 3.117, 7.514], [4.063, 2.525, 7.638], [7.901, 1.301, 3.941], [1.809, 0.272, 8.311], [3.945, 7.279, 1.347], [6.797, 0.537, 9.56], [3.85, 8.908, 3.7], [9.574, 9.211, 5.349], [7.573, 4.589, 3.735], [7.88, 4.281, 1.131], [5.547, 5.122, 6.83], [9.707, 2.796, 2.695], [9.537, 0.537, 0.695], [6.397, 7.8, 8.266], [0.038, 6.631, 6.107], [4.788, 10.255, 7.429], [0.886, 0.029, 2.8], [2.714, 5.451, 7.385], [1.235, 7.691, 3.113], [2.681, 8.072, 8.537], [2.323, 1.301, 5.692], [0.021, 5.443, 1.977], [8.475, 8.756, 10.117], [5.129, 9.292, 9.937], [8.817, 5.903, 8.47], [5.684, 9.644, 1.999], [6.195, 6.968, 2.991], [2.569, 6.358, 4.768], [7.905, 9.715, 7.636], [10.448, 8.794, 8.063]], "Sn": [[4.009, 3.62, 3.509], [8.211, 0.163, 5.812], [1.04, 5.658, 3.688], [9.003, 3.115, 4.562], [6.046, 0.53, 3.452], [8.728, 0.082, 9.397]], "Zn": [[10.27, 9.1, 3.453], [2.031, 7.732, 1.178], [8.576, 1.304, 2.098], [3.634, 0.845, 8.746], [8.888, 5.772, 6.574], [8.643, 7.779, 8.496], [0.614, 2.501, 9.323], [3.49, 8.884, 6.903], [4.923, 4.133, 8.434], [2.098, 0.969, 3.886], [5.4, 7.419, 10.12], [7.415, 7.925, 4.233], [0.685, 1.133, 6.894], [5.14, 1.397, 6.351], [4.051, 5.347, 0.85], [8.0, 7.914, 1.219], [6.335, 2.999, 0.545], [7.799, 2.761, 7.856], [0.945, 4.946, 6.722], [7.692, 5.224, 9.8]]}}, "run_times": ["melt and quench on the learned potential PET-MAD-S 1.6 (with VASP's single points, to correct its pressure), 6 runs (98 to 100 atoms): 2,254 to 7,381 s each on 16 vCPUs (AMD EPYC, Intel Xeon).", "r²SCAN+rVV10 relaxation in VASP, 6 runs (98 to 100 atoms): 510 to 1,682 s each on 16 vCPUs (AMD EPYC, Intel Xeon).", "r²SCAN response to a field in VASP, 4 runs (98 to 100 atoms): 1,244 to 2,289 s each on 16 vCPUs (AMD EPYC, Intel Xeon).", "r²SCAN+rVV10 force constants in VASP, 4 runs (98 to 100 atoms): 633 to 1,432 s each on 16 vCPUs (AMD EPYC).", "r²SCAN+rVV10 elastic constants in VASP, 6 runs (98 to 100 atoms): 1,764 to 3,146 s each on 16 vCPUs (AMD EPYC, Intel Xeon).", "HSE06 levels in VASP, 4 runs (98 to 100 atoms): 141 to 216 s each on 16 vCPUs (AMD EPYC, Intel Xeon).", "r²SCAN optical spectrum in VASP, 4 runs (98 to 100 atoms): 1,341 to 2,656 s each on 16 vCPUs (AMD EPYC)."]}